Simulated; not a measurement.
{"formula": "NiSc2B4O10", "space_group": "P2_1/c", "property": "orbital make-up of the electronic states", "method": {"name": "r²SCAN+U (U = 2.4 eV on Ni), with Löwdin's projections of the states", "program": "our DFT code", "known_error": "In our tests on eleven compounds of Cr to Ni, VASP's U, which acts on other orbitals than our DFT code's, gave the d states 1 to 9 points more of the valence edge, in one made the lowest empty state another band's, and moved the d states' centre up by up to 0.4 eV and the anion's p down by up to 0.6 in the five where those were compared, while another choice of orbitals often changes a share by 10 to 60% of itself."}, "notes": ["Our DFT code projects the states on free atoms' orbitals, made orthogonal by Löwdin's method, and our own script averages over energy, so counts and shares are approximate.", "A shell's centre is the mean energy of the middle 80% of its filled states, over all its element's atoms, and its marks are the means around their 10% and 90% points. Its count includes its share of the bonds, so a formally empty shell has one too.", "What a shell has below the lowest energy that is counted, as in the 2s bands of N, O and F, is left out, so its count can be short.", "Energies are from the valence-band top, and states are counted down to −12 eV. A shell may have gaps between its marks, so its centre is a mean and needn't be a level. Weight in a distant band can pull a mark far out, and the centre too.", "The U lowers the filled states of the shell that it acts on and raises the empty ones, so these figures depend on its size.", "The shares of the highest filled and the lowest empty state are means over any states that are degenerate with them. Those within 0.3 eV can differ, since a flatter band nearby can outweigh that state.", "The rest of the states lies in shells that aren't named, such as most elements' outer s, or in no orbital, as between the atoms. Most metals' empty p shells aren't projected on, so their neighbours' counts and shares take in part of that weight.", "The d shell of Sc is wide enough to take in part of the neighbours' states, so its weight in the filled states can be too high.", "The remaining notes are on the crystal's structure and ground state.", "In our tests on oxides of divalent Mn or Ni, the gap in r²SCAN with a U was mostly too narrow, by up to 1.8 eV.", "r²SCAN+U can choose the wrong magnetic order, or give one to a crystal that really has none."], "caution": "The crystal's structure or ground state is in some doubt; see the notes after the results.", "structure": {"cell": {"a": 4.402, "b": 7.004, "c": 9.156, "beta": 90.37}, "sites": [["Ni", "2a", 0, 0, 0], ["Sc", "4e", 0.0013, 0.0944, 0.3392], ["B", "4e", 0.462, 0.5935, 0.6681], ["B", "4e", 0.472, 0.2293, 0.58], ["O", "4e", 0.217, 0.0939, 0.8261], ["O", "4e", 0.2391, 0.1009, 0.5331], ["O", "4e", 0.317, 0.0986, 0.1451], ["O", "4e", 0.3185, 0.6616, 0.8041], ["O", "4e", 0.3325, 0.7121, 0.5459]], "relaxed_in": "r²SCAN+U (U = 2.4 eV on Ni)", "starting_structure": "a guess, made by putting other elements into another crystal's structure, and relaxing or resizing it with learned potentials"}, "values": {"filled_shells": {"Ni 3d": {"electrons_per_atom": 8.2, "centre_eV": -2.63, "lower_mark_eV": -5.5, "upper_mark_eV": -1.0}, "Sc 3d": {"electrons_per_atom": 1.1, "centre_eV": -3.44, "lower_mark_eV": -6.6, "upper_mark_eV": -1.4}, "B 2p": {"electrons_per_atom": 1.0, "centre_eV": -6.16, "lower_mark_eV": -8.6, "upper_mark_eV": -3.6}, "O 2p": {"electrons_per_atom": 4.9, "centre_eV": -3.84, "lower_mark_eV": -7.6, "upper_mark_eV": -1.2}}, "shares_within_0.3_eV_of_the_valence_band_top_percent": {"O 2p": 70, "Ni 3d": 26, "Sc 3d": 1, "B 2p": 1, "the rest": 2}, "shares_within_0.3_eV_of_the_conduction_band_bottom_percent": {"Ni 3d": 72, "Sc 3d": 15, "O 2p": 9, "B 2p": 1, "the rest": 3}, "shares_of_the_highest_filled_state_percent": {"O 2p": 74, "Ni 3d": 23, "Sc 3d": 1, "the rest": 2}, "shares_of_the_lowest_empty_state_percent": {"Ni 3d": 62, "Sc 3d": 28, "O 2p": 8, "B 2p": 1, "the rest": 2}, "other_spins_edge_below_the_valence_band_top_eV": 0.64, "other_spins_edge_above_the_conduction_band_bottom_eV": 0.26, "top_and_bottom_have_opposite_spins": true}, "ground_state": {"method": "r²SCAN+U", "program": "our DFT code", "energy_above_hull_meV_per_atom": 0, "magnetic_order": "ferromagnetic", "kind_of_order_is_decided_in_this_method": false}, "notes_on_the_results": {"notes": ["The remaining notes are on the crystal's structure and ground state.", "The magnetic order is undecided, since the lowest states are too close to rank with confidence.", "The gap depends on the order: in r²SCAN+U and on the same k-points, another state, with opposed spins and no net moment, has a gap that is 0.13 eV wider."]}, "run_times": {"this_property": ["Our DFT code, r²SCAN+U single point with density of states (34 atoms, 72 k-points, 624-point k-mesh for the density of states, spin-polarised): 2.5 min on 16 vCPUs (AMD EPYC)."]}}